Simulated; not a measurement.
{"formula": "FeO", "space_group": "C2/m", "property": "a magnetic insulator's quasiparticle gap, and each spin's band edges", "method": {"name": "spin-polarised G₀W₀, starting from the crystal as relaxed in r²SCAN+U (U = 2.5 eV on Fe)", "program": "VASP 6.6.1; our DFT code", "settings": {"start": "HSE06"}, "as_run": ["G₀W₀ from HSE06, by VASP, on its structure and magnetic order from r²SCAN+U, with the screening's full dependence on frequency and without spin–orbit coupling or phonons. The d orbitals of Fe are filled as in the ground state, but neither HSE06 nor G₀W₀ has a U.", "The shifts are those of like states in PBEsol+U, at the edges' k-points and others near them in energy. They are found in a fixed potential, so any reordering of the d orbitals is left out."], "by_quantity": ["band gap, least direct gap: G₀W₀ from HSE06", "band gap: G₀W₀ from HSE06 with spin–orbit coupling"], "spin_orbit_shift_from": {"band gap": "PBEsol+U"}, "in_general": "One step of many-body perturbation theory corrects each spin's band edges, in the ground state's magnetic order. Multiplets and phonons are left out, as is spin–orbit coupling unless named. Against 15 magnets' measured, mostly optical gaps, G₀W₀ from r²SCAN missed by 0.35 eV on average. From HSE06 it was near for Mn²⁺, and otherwise 0.8–1.8 eV too wide. In one more, nearly gapless in r²SCAN, both were far too narrow. VASP calculates every self-energy. Our own scripts extrapolate its results in mesh and basis, carry the basis's effect from state to state by a fit, interpolate between k-points, and add spin–orbit shifts from r²SCAN+U, or else PBEsol+U.", "caveats": ["In tests on several magnets, a second GW code with other pseudopotentials gave gaps up to 0.6 eV wider or narrower, which the stated numerical error doesn't cover.", "Real wüstite lacks some of its Fe. This is ideal FeO, starting from the slightly rhombohedral cell that was measured at 10 K."]}, "notes": ["G₀W₀ from HSE06, by VASP, on its structure and magnetic order from r²SCAN+U, with the screening's full dependence on frequency and without spin–orbit coupling or phonons. The d orbitals of Fe are filled as in the ground state, but neither HSE06 nor G₀W₀ has a U."], "caution": "Some of these results are doubtful; see the notes after them.", "structure": {"cell": {"a": 5.113, "b": 3.202, "c": 3.185, "beta": 127.23}, "sites": [["Fe", "2a", 0, 0, 0], ["O", "2d", 0, 0.5, 0.5]], "relaxed_in": "r²SCAN+U (U = 2.5 eV on Fe)", "starting_structure": "a measured one from the Crystallography Open Database"}, "values": {"band_gap_by_G₀W₀_from_HSE06_in_eV": 2.41, "least_direct_gap_within_one_spin_by_G₀W₀_from_HSE06_in_eV": 2.82, "splitting_of_the_conduction_edge_between_the_spins_by_G₀W₀_from_HSE06_in_eV": 0, "splitting_of_the_valence_edge_between_the_spins_by_G₀W₀_from_HSE06_in_eV": 0, "edges_in_opposite_spins_by_G₀W₀_from_HSE06": false, "band_gap_of_the_HSE06_run_from_which_G₀W₀_starts_in_eV": 2.26, "margin_from_the_conduction_edge_up_to_the_lowest_empty_d_level_by_G₀W₀_from_HSE06_in_eV": 1.16, "band_gap_by_G₀W₀_from_HSE06_with_spin–orbit_coupling_in_eV": 2.4, "splitting_of_the_conduction_edge_between_the_spins_by_G₀W₀_from_HSE06_with_spin–orbit_coupling_in_eV": 0, "margin_from_the_conduction_edge_up_to_the_lowest_empty_d_level_by_G₀W₀_from_HSE06_with_spin–orbit_coupling_in_eV": 1.16}, "notes_on_the_results": {"notes": ["Band gap by G₀W₀: 2.41 eV, indirect. The least direct gap is 2.82 eV. That is in the zone of the magnetic cell, which is twice as large as the crystal's primitive cell and folds its bands.", "By their charge within the atoms' spheres, the states at the top are 89% Fe d, and those at the bottom 22% O s and 17% Fe s. At the bottom, most of the charge lies between the spheres. At the k-points that were calculated, the lowest empty level with 35% or more of its charge in d orbitals lies 1.16 eV above the bottom. It has 68% in them, with most on Fe. In HSE06 that margin is 0.71 eV. In these runs HSE06's own gap is 2.26 eV. The electrons' permittivity ε∞, in the RPA on HSE06's orbitals, is 4.3 on the finest mesh, and 4.0 on the one before. The quasiparticles' weights Z are 0.75 at the top and 0.83 at the bottom.", "Convergence: meshes of 15 and 32 k-points, with the screening and the empty bands cut off at 100 eV, put the two edge states 2.05 eV apart. Extrapolating the mesh changes that by −0.02 eV, and extrapolating the basis by +0.38 eV. These steps are numerical, and only their sum is G₀W₀'s gap. The basis's effect was found by G₀W₀ from r²SCAN+U on a coarse mesh, with cutoffs of up to 400 eV, and carried to these states by a fit on their orbitals. The gap's numerical error is about ±0.13 eV, mostly from the basis.", "With spin–orbit coupling and the spins along c, the gap is 2.40 eV and the lowest empty d level lies 1.16 eV above the bottom. The shifts are those of like states in PBEsol+U, at the edges' k-points and others near them in energy. They are found in a fixed potential, so any reordering of the d orbitals is left out. Self-consistent r²SCAN+U was tried first, but didn't finish, or didn't reach this state or find its like levels."], "on_the_method": {"caveats": ["Its least direct gap is in the zone of its magnetic cell, which is larger than the crystal's primitive cell and folds its bands, so an indirect gap can appear direct.", "The gap's numerical error is about ±0.13 eV, mostly from the basis."], "uncertainty_of_the_calculation": {"band gap": "0.13 eV"}}}, "run_times": {"this_calculation": ["Our DFT code, r²SCAN+U single point with band energies (4 atoms, 864 k-points, bands at 9 k-points, spin-polarised): 11 s on 4 vCPUs (Intel Xeon)."]}}